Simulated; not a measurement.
{"formula": "Sr2YGaTe5", "space_group": "Cmc2_1", "property": "vacancy", "of": {"defect": "Sr vacancy", "site": ["Sr", "4a", 0, 0.1194, 0], "charge": 0}, "method": {"name": "r²SCAN+rVV10 supercell, relaxed in a fixed cell", "program": "dft", "known_error": "In 25 pure metals the vacancy's energy was 0.3 eV from the measured one on average and up to 1.1 eV off, and five vacancies other than O's in compounds with a gap were 0.2 to 1.1 eV too low; no alloy or metallic compound was checked, and of magnetic compounds only two oxides, whose O vacancies were 0.3 and 0.9 eV too high."}, "notes": ["It is in a supercell of 90 atoms that repeats every 13.7 Å.", "In the compound the chemical potential of Sr is at most its element's, and wherever it is lower, the vacancy costs less by as much.", "This functional tends to spread holes that may really be localised, with a distortion and a deep level, and no starting structure was made to localise a single one.", "Only the neutral defect was calculated, though in a crystal with a gap a charged one may cost less.", "An element's sites are numbered in the order in which the structure lists them.", "The values leave out spin–orbit coupling.", "The remaining notes are on the crystal's structure and ground state.", "Without spin–orbit coupling, a narrow gap in r²SCAN+rVV10 of a compound of Sb, Te, Hg or Tl can be too wide as well as too narrow.", "With spin–orbit coupling a gap in r²SCAN+rVV10 is usually too narrow, so it needn't be nearer the real one than the gap without."], "structure": {"cell": {"a": 4.355, "b": 19.865, "c": 13.715}, "sites": [["Sr", "4a", 0, 0.1194, 0], ["Sr", "4a", 0, 0.1249, 0.3582], ["Y", "4a", 0, 0.2048, 0.6582], ["Ga", "4a", 0, 0.4404, 0.2521], ["Te", "4a", 0, 0.0438, 0.6399], ["Te", "4a", 0, 0.2937, 0.0055], ["Te", "4a", 0, 0.3134, 0.319], ["Te", "4a", 0, 0.3555, 0.6774], ["Te", "4a", 0, 0.4981, 0.9167]], "relaxed_in": "r²SCAN+rVV10", "starting_structure": "a calculated one from the Alexandria database"}, "values": {"formation_energy_with_its_atom_put_in_its_element_eV": 5.92, "the_same_with_no_atom_moved_eV": 6.11, "element_as": "fcc Sr (space group Fm-3m, ferromagnetic in r²SCAN+rVV10, unlike the real metal; the moments lower that metal by about 8 meV per Sr atom)", "change_of_net_moment_muB": null}, "ground_state": {"method": "r²SCAN+rVV10", "program": "dft", "energy_above_hull_meV_per_atom": 9, "magnetic_order": "none"}, "notes_on_the_results": {"notes": ["Of the sites that DFT relaxed, the cheapest is Sr1.", "Relaxing moves the nearest atoms: 8 Te by between 0.02 Å inwards and 0.15 Å outwards.", "It has a moment of 0.77 μB. This cell's electrons don't divide between the spins in whole numbers, as a lone defect's would, so its moment is unsure. The crystal's gap in r²SCAN+rVV10 is 0.86 eV, and the vacancy leaves 2.0 holes in the valence band or near it. Electrons or holes crowd the band of so small a cell, and an estimate of that, 0.12 eV, has been taken off the energy. Even so, the vacancy's energy can lie 0.5 eV from a lone one's.", "A learned potential (PET-OMat) gave DFT its first guesses, and found no other low minimum by pushing the atoms around this vacancy. Eight further starting structures for DFT had a new bond between two of the vacancy's anions. Those gave no clearly lower form. Also relaxed: Sr2, at the same energy (its largest move is Sr's 0.13 Å)."]}, "run_times": {"this_property": ["The learned potential PET-OMat, relaxations of a supercell with a vacancy (89 atoms, 2 defect positions): 66 s on 16 vCPUs (AMD EPYC).", "r²SCAN+rVV10 relaxation in a fixed cell, 16 runs (4 k-points): from 67 s (90 atoms, 5 steps) to 7.3 min (89 atoms, 11 steps) on 16 vCPUs, summing to 39 min.", "r²SCAN+rVV10 single point, 25 runs: from 29 s (18 atoms, 135 k-points) to 4.8 min (89 atoms, 3×3×3 k-mesh, spin-polarised) on 16 vCPUs, summing to 45 min.", "Together these used 23 vCPU-hours.", "Its runs, timed or not, include those on the perfect crystal, but not any shared ones behind its element's energy."]}}